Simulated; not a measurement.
{"reaction": "CHF3 → CF3 + H", "what": "Loss of H from trifluoromethane as a radical, in the gas", "about": "Each species is calculated as one uncharged molecule in vacuum, in its lowest form found, whatever its form in a real solid, liquid or vapour. Molecules are chosen to fill series, and some have never been made.", "series": ["Loss of H from MHF3 as a radical, in the gas", "Loss of X from CF3X as a radical, in the gas", "Loss of H from CHZ3 as a radical, in the gas", "Loss of H from CHₙF₄₋ₙ as a radical, in the gas"], "method": {"program": "The DFT code, in Gaussian basis sets, with all electrons and scalar relativity (X2C).", "structures": "Shapes, conformers and spins were searched with the learned potential OrbMol-v2. The lowest few of each spin were then relaxed in PBE0-D3(BJ), which also gave the harmonic vibrations. That used x2c-TZVPPall on C and H, and the energies' basis on other atoms.", "energies": "Single points on those structures, each with a search for lower electronic states, in x2c-TZVPPall (quadruple zeta from K on) with added diffuse functions, and with no counterpoise correction. Open shells are unrestricted, and so is a singlet where that lowers it. Each species has the spin that is lowest in ωB97M-V, which is the main method. ωB97M(2) is a double hybrid.", "CCSD(T)": "On restricted Hartree–Fock orbitals, in x2c-TZVPPall, plus MP2's change on going to x2c-QZVPPall with added diffuse functions. Hf to Hg instead have cc-pwCVTZ-PP and cc-pwCVQZ-PP, with core potentials. The valence is correlated, with any shells just under it, and the rest is frozen. It isn't extrapolated to a complete basis.", "thermal_terms": "An ideal gas at 1 bar, of rigid rotors with PBE0-D3(BJ)'s unscaled harmonic vibrations. The entropy of modes under about 100 cm⁻¹ is damped by Grimme's formula. Only one conformer counts, so entropies and free energies of floppy molecules are rough. All the methods share these terms, and the spin–orbit shift.", "charges_and_bond_orders": "Intrinsic charges and spin populations come from the DFT code's own form of intrinsic atomic orbitals, and bond orders are Wiberg–Mayer indices in similar orbitals.", "spin_orbit_coupling": "Only degenerate radicals' first-order lowering is counted, from their PBE0 orbitals, or for a free atom from the DFT code's built-in PBE atom."}, "check_against_measurements": "On 36 measured main-group bond enthalpies (nearly all to H, halogens or alkyls, and none of them to Ga or In), ωB97M-V is off by a mean of 10 kJ/mol (3.1%), and passes the marks that were set beforehand. Its changes between like molecules are 18% off, and 40 of the 40 clear ones have the right sign. The other methods' mean errors are PBE0-D3(BJ) 4.7% on 39, r²SCAN-D4 5.4% on 39, ωB97M(2) 3.3%, CCSD(T) 3.3% on 38. Cases that the two ωB97M functionals were probably fitted to don't count for those.", "check_of_the_search": "Of 139 random reactions that were searched again, with 2.5 times the effort and other random starts, 0 of 263 species and 2 of 32 saddles came out over 4 kJ/mol lower. The largest fall in a barrier was 41 kJ/mol (13%). The reaction enthalpies moved by a mean of 0.1 kJ/mol (0.04%). That leaves out 1 whose repeat hadn't ended.", "products_less_reactants": {"enthalpy_at_298_K_kJ_per_mol": {"ωB97M-V": 445.8, "PBE0-D3(BJ)": 425.0, "r²SCAN-D4": 419.9, "ωB97M(2)": 445.4, "CCSD(T)": 446.9}, "agreement": "The 5 values agree on its sign. They span 27 kJ/mol, or 6% of ωB97M-V's.", "its_parts_kJ_per_mol": {"ωB97M-V electronic energy": 474.0, "spin–orbit shift": 0.0, "PBE0-D3(BJ) zero-point energy": -34.3, "heating to 298 K": 6.1}, "PBE0-D3(BJ)_entropy_at_298_K_J_per_mol_K": 120, "ωB97M-V_Gibbs_energy_at_1_bar_kJ_per_mol": {"298 K": 410, "500 K": 385, "700 K": 359}, "D3(BJ)_dispersion's_part_of_PBE0's_value_kJ_per_mol": 0.8}, "the_broken_bond_in_PBE0-D3(BJ)": {"ligand": "H", "distances_Å": {"C–H": 1.091}, "bond_order": 0.89, "relaxed_force_constant_N_per_m": 538, "ligand's_intrinsic_charge_e": 0.18, "ligand's_Bader_charge_e": 0.09, "electronic_energy_to_part_the_unrelaxed_fragments_kJ_per_mol": 461, "their_relaxation_afterwards_kJ_per_mol": {"the rest": -8, "the ligand": 0}}, "ceilings_on_the_rate": {"method": "A rough ceiling, as no path was searched: the equilibrium constant, times the rate at which the two products would rejoin if every collision of hard spheres 5 Å across did so, and at most kT/h. A barrier to rejoining, a change of spin or the need to line up makes the real rate lower, perhaps by powers of ten. It's the forward rate alone, in the high-pressure limit, so a small molecule at a reactor's pressure can be far slower, and a surface far faster. The rates aren't checked against measurements, and an error of 10 kJ/mol changes one 8-fold at 300 °C. The methods share their entropies, whose error can be tenfold too, and isn't in the spread.", "200 °C": {"log10_of_the_rate_per_s": {"ωB97M-V": -32.3, "PBE0-D3(BJ)": -30.0, "r²SCAN-D4": -29.4, "ωB97M(2)": -32.3, "CCSD(T)": -32.4}, "spread_across_methods_in_powers_of_ten": 3.0, "in_ωB97M-V": {"set_by": "the products' parting", "ΔH_kJ_per_mol": 449, "log10_of_the_prefactor_of_exp(−ΔH/RT)_per_s": 17.3}}, "300 °C": {"log10_of_the_rate_per_s": {"ωB97M-V": -23.7, "PBE0-D3(BJ)": -21.8, "r²SCAN-D4": -21.3, "ωB97M(2)": -23.6, "CCSD(T)": -23.8}, "spread_across_methods_in_powers_of_ten": 2.5, "in_ωB97M-V": {"set_by": "the products' parting", "ΔH_kJ_per_mol": 450, "log10_of_the_prefactor_of_exp(−ΔH/RT)_per_s": 17.4}}, "400 °C": {"log10_of_the_rate_per_s": {"ωB97M-V": -17.6, "PBE0-D3(BJ)": -16.0, "r²SCAN-D4": -15.6, "ωB97M(2)": -17.6, "CCSD(T)": -17.7}, "spread_across_methods_in_powers_of_ten": 2.1, "in_ωB97M-V": {"set_by": "the products' parting", "ΔH_kJ_per_mol": 451, "log10_of_the_prefactor_of_exp(−ΔH/RT)_per_s": 17.4}}}, "species": [{"species": "CHF3", "name": "trifluoromethane", "formula": "CHF3", "spin": "singlet", "starts_relaxed": {"by the learned potential": 16, "by DFT, until clearly higher": 3}, "in_PBE0-D3(BJ)": {"bonds_to_the_centre": [{"ligand": "H", "count": 1, "distances_Å": {"C–H": 1.091}, "bond_order": 0.89, "relaxed_force_constant_N_per_m": 538, "ligand's_intrinsic_charge_e": 0.18}, {"ligand": "F", "count": 3, "distances_Å": {"C–F": 1.332}, "bond_order": 0.91, "relaxed_force_constant_N_per_m": 573, "ligand's_intrinsic_charge_e": -0.3}], "angles_degrees": {"F–C–F": [108, 109], "F–C–H": [110]}, "centre's_charge_e": {"intrinsic": 0.73, "Bader": 1.89}, "dipole_moment_D": 1.58, "highest_filled_level_eV": -11.39, "orbital_gap_eV": 11.34, "zero_point_energy_kJ_per_mol": 66.6, "entropy_at_298_K_J_per_mol_K": 260, "strongest_harmonic_infrared_bands_[cm⁻¹,km/mol]": [[706, 13], [1156, 95], [1173, 590], [1390, 94], [3134, 29]], "atoms_Å": "C 0.000 0.000 0.000; H 0.800 -0.593 -0.446; F 0.368 1.276 0.103; F -0.293 -0.455 1.217; F -1.099 -0.064 -0.750"}}, {"species": "CF3", "name": "trifluoromethyl radical", "formula": "CF3", "spin": "doublet", "⟨S²⟩_in_ωB97M-V": 0.752, "starts_relaxed": {"by the learned potential": 16, "by DFT, until clearly higher": 3}, "in_PBE0-D3(BJ)": {"bonds_to_the_centre": [{"ligand": "F", "count": 3, "distances_Å": {"C–F": 1.313}, "bond_order": 1.0, "relaxed_force_constant_N_per_m": 632, "ligand's_intrinsic_charge_e": -0.26}], "angles_degrees": {"F–C–F": [111]}, "centre's_charge_e": {"intrinsic": 0.79, "Bader": 1.95}, "centre's_intrinsic_spin_population": 0.78, "dipole_moment_D": 0.27, "highest_filled_level_eV": -7.96, "orbital_gap_eV": 5.58, "zero_point_energy_kJ_per_mol": 32.3, "entropy_at_298_K_J_per_mol_K": 264, "strongest_harmonic_infrared_bands_[cm⁻¹,km/mol]": [[512, 3], [709, 12], [1103, 36], [1281, 717]], "atoms_Å": "C 0.000 0.000 0.000; F -0.898 0.553 0.782; F -0.102 0.441 -1.233; F 1.214 0.169 0.471"}}, {"species": "H", "name": "hydrogen atom", "formula": "H", "smiles": "[H]", "spin": "doublet", "⟨S²⟩_in_ωB97M-V": 0.75}], "run_times": ["search over shapes, conformers and spins, with the learned potential OrbMol-v2, 2 runs (4 to 5 atoms): 9 to 12 s each on 4 vCPUs (AMD EPYC).", "PBE0-D3(BJ) relaxations and vibrations, in the DFT code, 3 runs (1 to 5 atoms): 4 to 20 s each on 4 vCPUs (AMD EPYC, Intel Xeon).", "single points in four functionals, with PBE0's charges and bond orders, in the DFT code, 3 runs (1 to 5 atoms): 7 to 15 s each on 4 vCPUs (AMD EPYC, Intel Xeon).", "CCSD(T) in a triple-zeta basis, and MP2 in a quadruple-zeta one, in the DFT code, 3 runs (1 to 5 atoms): 2 to 14 s each on 4 vCPUs (AMD EPYC).", "PBE0-D3(BJ) single points of the two unrelaxed fragments, in the DFT code (4 atoms): 3 s on 4 vCPUs (AMD EPYC)."]}